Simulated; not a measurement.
{"formula": "Pr3WO6(BO3)", "space_group": "P6_3", "property": "surface energy and band edges", "of": {"face": "(1 0 -1 0)", "termination": "2 O, with O at 0.75 Å beneath it as cut"}, "method": {"name": "r²SCAN on a slab, with HSE06 for the band edges that are marked so", "program": "our DFT code", "known_error": "In our tests on ten faces, ionisation energies were on average 0.4 eV off in HSE06 and 0.8 in r²SCAN, and up to 1.1 and 1.7 too low (MgO), and seven faces' affinities 0.3 and 0.4 eV off on average, and up to 0.9 and 1.2; the surface energy is untested."}, "notes": ["The band edges are the crystal's own, and leave out the face's states in the gap.", "The cut breaks 12.3 Pr–O (2.47 to 2.60 Å) and 4.1 W–O (1.88 Å) bonds per nm², for the two new faces together.", "The band edges leave out the 4f levels of Pr, which may really lie in the gap and set the ionisation energy or the affinity.", "The slab is bare and stoichiometric. A learned potential (PET-OMat) chose its cut and starting positions, from which r²SCAN relaxed it, with its middle held. A reconstruction may have been missed.", "The values leave out spin–orbit coupling.", "The remaining notes are on the crystal's structure and ground state.", "Pr is calculated as trivalent, with its 4f electrons held in the core, so their moment and levels are left out. Its PAW file is pslibrary's, regenerated with an added f projector that was set by agreement with VASP.", "Pr's filled 4f level can really lie above the anions' bands, and narrow the gap greatly.", "The gap in r²SCAN is usually too narrow, unless a real 4f level lies inside it.", "The ground state's values with spin–orbit coupling are our DFT code's without it, plus the changes that VASP finds in r²SCAN, since our DFT code can't add it with our PAW files that hold 4f electrons in the core."], "structure": {"cell": {"a": 8.774, "c": 5.578}, "sites": [["Pr", "6c", 0.0842, 0.3592, 0], ["W", "2b", "1/3", "2/3", 0.459], ["B", "2a", 0, 0, 0.3431], ["O", "6c", 0.0449, 0.1741, 0.3508], ["O", "6c", 0.1402, 0.6213, 0.2352], ["O", "6c", 0.2013, 0.7285, 0.6604]], "relaxed_in": "r²SCAN", "starting_structure": "a calculated one from the Materials Project", "slab": {"atoms": 84, "thickness_A": 22.8, "surface_cell": {"a": 5.58, "b": 8.77, "gamma": 90.0}}}, "values": {"surface_energy_J_per_m2": 1.24, "ionisation_energy_eV": 7.53, "electron_affinity_eV": 3.72, "ionisation_energy_hse06_eV": 8.31, "electron_affinity_hse06_eV": 3.42, "gap_at_face_eV": 2.88, "filled_surface_states_above_valence_top_eV": 0.93, "tensile_surface_stress_averaged_over_directions_N_per_m": 0.4, "outer_atoms_move_out_from_slab_middle_A": {"O": -0.02}}, "ground_state": {"method": "r²SCAN", "program": "our DFT code", "energy_above_hull_meV_per_atom": 0, "magnetic_order_without_4f_moments": "none"}, "run_times": {"this_property": ["The learned potential PET-OMat, first guess at the structure, which DFT may not use (28 atoms): 8 s on 4 vCPUs (Intel Xeon).", "The learned potential PET-OMat, screening and relaxations of candidate slabs, 5 runs: from 2.2 min (at most 128 atoms, 1 face) to 7.5 min (at most 128 atoms, 11 faces) on 16 vCPUs, summing to 22 min.", "Our DFT code, r²SCAN relaxation in a fixed cell, 4 runs (6 k-points, cell with vacuum): from 40 s (56 atoms, 9 steps) to 3.2 min (140 atoms, 6 steps) on 16 vCPUs, summing to 5.8 min.", "Our DFT code, r²SCAN single point, 14 runs: from 24 s (84 atoms, 3 k-points, cell with vacuum) to 20 min (140 atoms, 42 k-points, cell with vacuum) on 16 vCPUs, summing to 72 min.", "Our DFT code, r²SCAN single point, 4 runs (28 atoms): from 40 s to 66 s (both of those: 48 k-points) on 4 vCPUs (Intel Xeon), summing to 3.2 min.", "Our DFT code, r²SCAN single point with band energies, 2 runs (cell with vacuum): 2.8 min (140 atoms, 8 k-points, bands at 18 k-points) and 3.6 min (84 atoms, 12 k-points, bands at 22 k-points) on 16 vCPUs.", "Our DFT code, r²SCAN single point with band energies (28 atoms, 36 k-points, bands at 1 k-point): 25 s on 4 vCPUs (Intel Xeon).", "Our DFT code, HSE06 single point with band energies (28 atoms, 36 k-points, bands at 3 k-points): 5.2 min on 16 vCPUs (Intel Xeon).", "Our DFT code, HSE06 single point, 2 runs (cell with vacuum): 8.2 min (56 atoms, 6 k-points) and 45 min (84 atoms, 3 k-points) on 16 vCPUs.", "Together these used 44 vCPU-hours.", "These runs were for 5 cuts of its faces together."]}}